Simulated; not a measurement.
{"formula": "La3Fe7B2", "space_group": "R-3m", "property": "relaxed structure and formation energy", "method": {"name": "r²SCAN", "program": "our DFT code", "known_error": "On magnetic metals in our tests, it missed measured formation enthalpies by 0.08 eV per atom and volumes by 2% on average. Its competing phases and elements may have used any of our builds. Put on one zero, their energies agreed within 0.13 meV per atom in nine of ten, but about one magnetic run in fifty ended in another state."}, "notes": ["A learned potential took the relaxation's first steps, and DFT finished it. No distortion of lower symmetry was looked for, except any that an order of spins or orbitals brings, so the crystal may be unstable against one.", "The hull is built from a list of measured and predicted phases of these elements, in the same method. Most of those were relaxed by a learned potential and then loosely by DFT, which in a few left the potential's cell as it was.", "In our tests the cohesive energies of 22 transition metals missed by 0.4 eV per atom on average, and a compound carries its elements' errors in proportion.", "The states at the Fermi level are averaged over about 0.1 eV.", "A label such as La1 counts that element's sites, in the structure's order.", "Our list of phases has no other structure of this formula, so none was compared.", "r²SCAN puts the magnetic metals Cr, Fe and Co too low in energy beside many of their compounds, so one that has been made can seem unstable, most of all where that element is among its competing phases. In our tests, the formation energies of CoSb, Co₂P, Zr₂Co, HfCo₂, FeGe, FeSi and Cr₃Si lay about 0.1 to 0.2 eV per atom above measured ones, but those of Pt's alloys with Cr or Fe (CrPt₃, FePt, FePt₃ and Fe₃Pt) lay about as far below.", "r²SCAN can give a metal moments that are too large, or that the real one lacks, and can choose the wrong order."], "structure": {"cell": {"a": 5.369, "c": 22.21}, "sites": [["La", "3a", 0, 0, 0], ["La", "6c", 0, 0, 0.144], ["Fe", "3b", 0, 0, 0.5], ["Fe", "18h", 0.1602, 0.8398, 0.3996], ["B", "6c", 0, 0, 0.3298]], "relaxed_in": "r²SCAN", "before_relaxation": {"source": "a calculated one from the Alexandria database", "space_group": "R-3m", "cell": {"a": 5.273, "c": 21.886}, "sites": [["La", "3a", 0, 0, 0], ["La", "6c", 0, 0, 0.1448], ["Fe", "3b", 0, 0, 0.5], ["Fe", "18h", 0.161, 0.839, 0.3995], ["B", "6c", 0, 0, 0.3304]]}}, "values": {"formation_energy_eV_per_atom": 0.041, "energy_above_hull_meV_per_atom": 171, "cohesive_energy_eV_per_atom": 4.69, "band_gap_eV": 0.0, "states_at_fermi_level_per_eV_per_atom": 0.59, "unenhanced_sommerfeld_coefficient_mJ_per_K2_per_mol_of_atoms": 1.39, "density_g_per_cm3": 7.45, "volume_Å3_per_atom": 15.4, "magnetic_order": "antiferromagnetic", "kind_of_order_is_decided_in_this_method": true, "net_moment_μB_per_formula_unit": 0.0, "dimensions_of_bonding": 3, "is_polar": false, "nearest_neighbours_Å": {"Fe–B": 2.13, "Fe–Fe": 2.58, "La–Fe": 3.06}, "neighbours": {"La1": "12 Fe at 3.06 Å, 6 B at 3.10 Å and 2 La at 3.20 Å", "La2": "12 Fe (3 at 3.14, 3 at 3.17 and 6 at 3.19 Å) and 4 La (1 at 3.20 and 3 at 3.26 Å)", "Fe1": "6 Fe at 2.68 Å and 6 La at 3.14 Å [icosahedron]", "Fe2": "2 B at 2.13 and 2.15 Å (93° apart), 6 Fe at 2.58 to 2.95 Å and 5 La (2 at 3.06, 1 at 3.17 and 2 at 3.19 Å)", "B": "6 Fe (3 at 2.13 and 3 at 2.15 Å) and 3 La at 3.10 Å [BFe₆La₃ tricapped trigonal prism]"}, "lowest_mixture_of_other_formulas": [{"formula": "Fe", "share_of_atoms": 0.583}, {"formula": "LaB4", "space_group": "P4/mbm", "share_of_atoms": 0.208, "formation_energy_eV_per_atom": -0.623, "structure_is_from": "the Materials Project"}, {"formula": "La", "share_of_atoms": 0.208}], "energy_above_that_mixture_meV_per_atom": 171}, "repeats": [{"of": "relaxation and ground state", "report": ["VASP relaxed La₃Fe₇B₂ again in r²SCAN, from our DFT code's structure but with its own starting spins, with VASP's own PAW files and energies of the elements. Our DFT code's values are in brackets.", "It has space group R-3m, with a = 5.365 Å (5.369 Å), c = 22.189 Å (22.210 Å), and no atom shifted by more than 0.002 Å within the cell.", "Formation energy: 0.039 eV per atom (0.041).", "Volume: 15.36 Å³ per atom (15.40).", "Gap: 0.00 eV (0.00).", "Net moment: 0.00 μB per formula unit (0.00).", "Largest site moment: 2.72 μB (2.72).", "Magnetism: antiferromagnetic, with no net moment. Spins are parallel out to 2.79 Å, and opposed in all of the Fe2–Fe2 pairs at 2.95 Å and in all at 3.98 Å. The spins form (001) layers 2.2 to 2.9 Å apart, three up and three down. The moments within atomic spheres, whose radii are about 0.4 of each atom's shortest bond and so grow with it, are La2 ±0.42, Fe1 ±2.72, Fe2 ±2.46 μB.", "This is the lowest state found from 23 collinear starts. On the structure relaxed from parallel spins, rougher runs with fewer k-points give the states these energies in meV per Fe, by the share of pairs that are opposed: this order (none of Fe2–Fe2 at 2.54 Å, none of Fe1–Fe2 at 2.67 Å and all of Fe2–Fe2 at 2.95 Å), −18.9; parallel, 0; none of Fe2–Fe2 at 2.54 Å, half of Fe1–Fe2 at 2.67 Å and all of Fe2–Fe2 at 2.95 Å, +43. With each relaxed and with the full k-points, this state lies 21 meV per Fe below parallel spins. The list leaves out further states, from +72 up."], "run_times": {"this_calculation": ["The learned potential PET-OMat, finite-difference Hessian to precondition DFT's relaxation, 3 runs: from 10 s to 11 s (both of those: 12 atoms) on 4 vCPUs (AMD EPYC), summing to 31 s."]}}], "notes_on_the_results": {"notes": ["The formation energy is relative to double hcp La, ferromagnetic bcc Fe and α-rhombohedral B."]}, "run_times": {"relaxation_and_ground_state": ["The learned potential PET-OMat, first guess at the structure, which DFT may not use (12 atoms): 8 s on 4 vCPUs (Intel Xeon).", "Our DFT code, r²SCAN single point, 4 runs (12 atoms, spin-polarised): from 49 s (108 k-points) to 67 s (256 k-points, light settings) on 4 vCPUs (Intel Xeon), summing to 4.0 min.", "Our DFT code, r²SCAN relaxation, 3 runs (spin-polarised): from 20 s (24 atoms, 98 k-points, 5 steps) to 65 s (12 atoms, 196 k-points, 6 steps) on 16 vCPUs, summing to 1.8 min.", "Our DFT code, r²SCAN single point, 5 runs (12 atoms, light settings): from 13 s (256 k-points) to 41 s (196 k-points, spin-polarised) on 4 vCPUs (Intel Xeon), summing to 2.7 min.", "Our DFT code, r²SCAN single point, 18 runs (spin-polarised): from 7 s (12 atoms, 500 k-points) to 55 s (12 atoms, 256 k-points, light settings) on 16 vCPUs, summing to 7.5 min.", "Our DFT code, r²SCAN single point with band energies (24 atoms, 392 k-points, bands at 88 k-points, spin-polarised): 50 s on 16 vCPUs (AMD EPYC).", "Together these used 3.2 vCPU-hours."]}}